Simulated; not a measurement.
{"formula": "Y", "space_group": "R-3m", "property": "electric field gradients and quadrupole couplings", "method": {"name": "r²SCAN", "program": "dft", "known_error": "These runs use the DFT code's usual PAW data, as the ground state did."}, "notes": ["The gradients are for atoms at rest. Vzz is the tensor's principal value of largest size. A site's number counts its element's sites in the structure's order.", "The gradients are those of the magnetic state, whose order, uneven filling of the orbitals or slight distortion can give a site a gradient or an asymmetry that the structure's symmetry forbids. Where it makes a site's atoms differ, the largest is given.", "The remaining notes are on the crystal's structure and ground state.", "r²SCAN can give a metal moments that are too large, or that the real one lacks, and can choose the wrong order."], "values": {"sites": {"Y1": {"Vzz_1e21_V_per_m2": -0.32, "asymmetry": 0.0, "Vzz_axis": "along c"}, "Y2": {"Vzz_1e21_V_per_m2": -0.48, "asymmetry": 0.0, "Vzz_axis": "along c"}}}, "structure": {"cell": {"a": 3.622, "c": 35.426}, "sites": [["Y", "6c", 0, 0, 0.1252], ["Y", "6c", 0, 0, 0.2912]], "relaxed_in": "r²SCAN", "starting_structure": "a calculated one from the Alexandria database"}, "ground_state": {"method": "r²SCAN", "program": "dft", "energy_above_hull_meV_per_atom": 17, "magnetic_order": "antiferromagnetic"}, "notes_on_the_results": {"notes": ["The remaining notes are on the crystal's structure and ground state.", "Another structure of this formula, a measured one (COD 9010984) in space group P6_3/mmc, lies 17 meV per atom below the crystal."]}, "run_times": {"this_property": ["r²SCAN single point with electric field gradients (8 atoms, 1,728 k-points, spin-polarised): 5.2 min on 16 vCPUs (Intel Xeon).", "r²SCAN single point with electric field gradients on a coarser k-mesh as a check (8 atoms, 784 k-points, spin-polarised): 72 s on 4 vCPUs (Intel Xeon).", "Together these used 88 vCPU-minutes."]}}